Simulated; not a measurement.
{"series": "Al0.67Sc0.33N with 6 X on cation sites, in a cell of 48 formula units, stress-free", "what_changes": "the element X", "about": "These values are gathered from the members' own records, and the series may have further members that aren't given here. A pair of members is compared in the methods that have both. The methods disagree on it if two put it in opposite orders, each by more than any stated margin, and it's otherwise too close to tell if one is within that margin. Signs are counted likewise. A percentage is null where the mean size is within the margin. Agreement between methods doesn't show that they're right.", "quantities": [{"quantity": "the rock salt phase's energy over the wurtzite phase's, in meV per formula unit", "methods_and_checks": ["DFT, from structures that the learned potential PET-MAD proposed. Each semilocal functional has its own relaxations, and any other method is a single point on those of r²SCAN+rVV10. Rock salt's cations are always quasi-random. The nearest checks against measurements follow, for r²SCAN+rVV10. The dopant's share past which rock salt is lower than wurtzite, against where it first appears in films: 33% off on 4 values (mark 25%). This missed our marks. It's 49% against 35 to 40% in AlScN, 37% against 58% in ZnMgO, and 19% against 30% in AlCrN."], "members": [{"member": "B", "r²SCAN+rVV10": 133.4, "r²SCAN": 168.4, "PBEsol": 73.7, "LDA": 55.5, "HSE06": 143.4}, {"member": "Y", "r²SCAN+rVV10": 133.1, "r²SCAN": 175.5, "PBEsol": 64.6, "LDA": 47.0, "HSE06": 146.1}, {"member": "La", "note": "No value, as the rock salt phase distorted past our own limit of 0.40 Å rms."}, {"member": "Lu", "r²SCAN+rVV10": 94.9, "r²SCAN": 141.3, "PBEsol": 29.3, "LDA": 7.9, "HSE06": 117.7}, {"member": "Gd", "r²SCAN+rVV10": 166.1, "r²SCAN": 207.1, "PBEsol": 98.2, "LDA": 81.2, "HSE06": 182.5}, {"member": "In", "r²SCAN+rVV10": 169.3, "r²SCAN": 217.0, "PBEsol": 109.4, "LDA": 89.7, "HSE06": 192.8}], "agreement": {"margin": 2.0, "all methods": {"on_each_member's_sign": {"agree": 5, "disagree": 0}, "on_each_pair's_order": {"agree": 9, "disagree": 1}}, "r²SCAN against r²SCAN+rVV10": {"on_each_member's_sign": {"agree": 5, "disagree": 0}, "on_each_pair's_order": {"agree": 9, "disagree": 0, "too_close_to_tell": 1}, "mean_difference": 42.5, "mean_absolute_difference_as_percent_of_the_mean_size": 30.5, "mean_absolute_difference_in_changes_between_members_as_percent_of_their_mean_size": 16.9}, "PBEsol against r²SCAN+rVV10": {"on_each_member's_sign": {"agree": 5, "disagree": 0}, "on_each_pair's_order": {"agree": 9, "disagree": 0, "too_close_to_tell": 1}, "mean_difference": -64.3, "mean_absolute_difference_as_percent_of_the_mean_size": 46.2, "mean_absolute_difference_in_changes_between_members_as_percent_of_their_mean_size": 14.1}, "LDA against r²SCAN+rVV10": {"on_each_member's_sign": {"agree": 5, "disagree": 0}, "on_each_pair's_order": {"agree": 9, "disagree": 0, "too_close_to_tell": 1}, "mean_difference": -83.1, "mean_absolute_difference_as_percent_of_the_mean_size": 59.6, "mean_absolute_difference_in_changes_between_members_as_percent_of_their_mean_size": 13.6}, "HSE06 against r²SCAN+rVV10": {"on_each_member's_sign": {"agree": 5, "disagree": 0}, "on_each_pair's_order": {"agree": 9, "disagree": 0, "too_close_to_tell": 1}, "mean_difference": 17.1, "mean_absolute_difference_as_percent_of_the_mean_size": 12.3, "mean_absolute_difference_in_changes_between_members_as_percent_of_their_mean_size": 20.2}}}, {"quantity": "the wurtzite phase's gap, in eV", "methods_and_checks": ["DFT, from structures that the learned potential PET-MAD proposed. Each semilocal functional has its own relaxations, and any other method is a single point on those of r²SCAN+rVV10. The gap counts a defect's level. The nearest checks against measurements follow. The HSE06 gap, against AlScN, AlBN, AlYN and ZnMgO films: 12% off on 13 values (mark 10%); the changes are 39% off; 7 of 8 go the right way. This missed our marks."], "members": [{"member": "B", "r²SCAN+rVV10": 2.58, "r²SCAN": 2.59, "PBEsol": 2.19, "LDA": 2.14, "HSE06": 3.43}, {"member": "Y", "r²SCAN+rVV10": 3.39, "r²SCAN": 3.42, "PBEsol": 2.91, "LDA": 2.84, "HSE06": 4.23}, {"member": "La", "r²SCAN+rVV10": 2.8, "r²SCAN": 2.83, "PBEsol": 2.4, "LDA": 2.39, "HSE06": 3.63}, {"member": "Lu", "r²SCAN+rVV10": 3.42, "r²SCAN": 3.49, "PBEsol": 2.89, "LDA": 2.74, "HSE06": 4.27}, {"member": "Gd", "r²SCAN+rVV10": 3.29, "r²SCAN": 3.32, "PBEsol": 2.87, "LDA": 2.83, "HSE06": 4.13}, {"member": "In", "r²SCAN+rVV10": 3.35, "r²SCAN": 3.36, "PBEsol": 2.85, "LDA": 3.0, "HSE06": 4.09}], "agreement": {"margin": 0.03, "all methods": {"on_each_member's_sign": {"agree": 6, "disagree": 0}, "on_each_pair's_order": {"agree": 9, "disagree": 5, "too_close_to_tell": 1}}, "r²SCAN against r²SCAN+rVV10": {"on_each_member's_sign": {"agree": 6, "disagree": 0}, "on_each_pair's_order": {"agree": 14, "disagree": 0, "too_close_to_tell": 1}, "mean_difference": 0.03, "mean_absolute_difference_as_percent_of_the_mean_size": 1.0, "mean_absolute_difference_in_changes_between_members_as_percent_of_their_mean_size": 6.0}, "PBEsol against r²SCAN+rVV10": {"on_each_member's_sign": {"agree": 6, "disagree": 0}, "on_each_pair's_order": {"agree": 12, "disagree": 0, "too_close_to_tell": 3}, "mean_difference": -0.453, "mean_absolute_difference_as_percent_of_the_mean_size": 14.4, "mean_absolute_difference_in_changes_between_members_as_percent_of_their_mean_size": 17.6}, "LDA against r²SCAN+rVV10": {"on_each_member's_sign": {"agree": 6, "disagree": 0}, "on_each_pair's_order": {"agree": 10, "disagree": 3, "too_close_to_tell": 2}, "mean_difference": -0.482, "mean_absolute_difference_as_percent_of_the_mean_size": 15.3, "mean_absolute_difference_in_changes_between_members_as_percent_of_their_mean_size": 34.7}, "HSE06 against r²SCAN+rVV10": {"on_each_member's_sign": {"agree": 6, "disagree": 0}, "on_each_pair's_order": {"agree": 13, "disagree": 1, "too_close_to_tell": 1}, "mean_difference": 0.825, "mean_absolute_difference_as_percent_of_the_mean_size": 26.3, "mean_absolute_difference_in_changes_between_members_as_percent_of_their_mean_size": 10.1}}}, {"quantity": "the barrier to uniform reversal by the layered hexagonal structure, in meV per formula unit", "methods_and_checks": ["DFT, from structures that the learned potential PET-MAD proposed. Each semilocal functional has its own relaxations, and any other method is a single point on those of r²SCAN+rVV10. A barrier is its top over the starting state, so it leaves out the larger climb from any lower structure on the way. Barriers have no measured values. The nearest checks against measurements follow, for r²SCAN+rVV10. The steepest slope of a uniform reversal's energy against its polarisation, in stress-free cells, against alloy films' coercive fields: 4.0 times as large on 9 values (mark 50%). This missed our marks. In clamped AlScN it's 6 times. Films switch by nuclei and moving walls. That slope's relative changes, against those of coercive fields: the changes are 39% off; 12 of 14 go the right way. This met our marks."], "members": [{"member": "B", "r²SCAN+rVV10": 166.8, "r²SCAN": 173.6, "PBEsol": 159.1, "LDA": 148.4, "HSE06": 169.7}, {"member": "Y", "r²SCAN+rVV10": 93.0, "r²SCAN": 101.9, "PBEsol": 59.9, "LDA": 54.9, "HSE06": 90.0}, {"member": "La", "r²SCAN+rVV10": 136.8, "r²SCAN": 144.3, "PBEsol": 103.5, "LDA": 99.1, "HSE06": 136.7}, {"member": "Lu", "r²SCAN+rVV10": 70.7, "r²SCAN": 80.3, "PBEsol": 41.7, "LDA": 34.9, "HSE06": 72.9}, {"member": "Gd", "r²SCAN+rVV10": 112.7, "r²SCAN": 121.8, "PBEsol": 78.3, "LDA": 73.5, "HSE06": 111.6}, {"member": "In", "r²SCAN+rVV10": 110.3, "r²SCAN": 120.8, "PBEsol": 83.0, "LDA": 76.8, "HSE06": 113.1}], "agreement": {"margin": 2.0, "all methods": {"on_each_member's_sign": {"agree": 6, "disagree": 0}, "on_each_pair's_order": {"agree": 14, "disagree": 1}}, "r²SCAN against r²SCAN+rVV10": {"on_each_member's_sign": {"agree": 6, "disagree": 0}, "on_each_pair's_order": {"agree": 14, "disagree": 0, "too_close_to_tell": 1}, "mean_difference": 8.73, "mean_absolute_difference_as_percent_of_the_mean_size": 7.6, "mean_absolute_difference_in_changes_between_members_as_percent_of_their_mean_size": 4.1}, "PBEsol against r²SCAN+rVV10": {"on_each_member's_sign": {"agree": 6, "disagree": 0}, "on_each_pair's_order": {"agree": 14, "disagree": 1}, "mean_difference": -27.5, "mean_absolute_difference_as_percent_of_the_mean_size": 23.9, "mean_absolute_difference_in_changes_between_members_as_percent_of_their_mean_size": 25.3}, "LDA against r²SCAN+rVV10": {"on_each_member's_sign": {"agree": 6, "disagree": 0}, "on_each_pair's_order": {"agree": 14, "disagree": 1}, "mean_difference": -33.8, "mean_absolute_difference_as_percent_of_the_mean_size": 29.4, "mean_absolute_difference_in_changes_between_members_as_percent_of_their_mean_size": 19.5}, "HSE06 against r²SCAN+rVV10": {"on_each_member's_sign": {"agree": 6, "disagree": 0}, "on_each_pair's_order": {"agree": 14, "disagree": 0, "too_close_to_tell": 1}, "mean_difference": 0.617, "mean_absolute_difference_as_percent_of_the_mean_size": 1.8, "mean_absolute_difference_in_changes_between_members_as_percent_of_their_mean_size": 7.1}}}, {"quantity": "the barrier on the lowest free path found, in meV per formula unit", "methods_and_checks": ["DFT, from structures that the learned potential PET-MAD proposed. Each semilocal functional has its own relaxations, and any other method is a single point on those of r²SCAN+rVV10. A barrier is its top over the starting state, so it leaves out the larger climb from any lower structure on the way. On a free path the rows of atoms needn't reverse in step, so its barrier depends on the cell's size. The main method is r²SCAN+rVV10. The other methods have only the saddle that is highest in the main one. Barriers have no measured values. The nearest checks against measurements follow, for r²SCAN+rVV10. The steepest slope of a uniform reversal's energy against its polarisation, in stress-free cells, against alloy films' coercive fields: 4.0 times as large on 9 values (mark 50%). This missed our marks. In clamped AlScN it's 6 times. Films switch by nuclei and moving walls. That slope's relative changes, against those of coercive fields: the changes are 39% off; 12 of 14 go the right way. This met our marks."], "members": [{"member": "B", "note": "Its own record lists a doubt. In LDA no saddle was found near the free path's top, so it has no value there.", "r²SCAN+rVV10": 63.8, "r²SCAN": 63.0, "PBEsol": 56.3, "HSE06": 61.6}, {"member": "Y", "r²SCAN+rVV10": 52.0, "r²SCAN": 51.6, "PBEsol": 45.5, "LDA": 44.5, "HSE06": 49.7}, {"member": "La", "r²SCAN+rVV10": 38.3, "r²SCAN": 34.2, "PBEsol": 37.5, "LDA": 40.1, "HSE06": 33.2}, {"member": "Lu", "note": "Its own record lists a doubt. In PBEsol and LDA no saddle was found near the free path's top, so it has no value there.", "r²SCAN+rVV10": 51.5, "r²SCAN": 54.0, "HSE06": 51.2}, {"member": "Gd", "r²SCAN+rVV10": 53.6, "r²SCAN": 53.3, "PBEsol": 46.8, "LDA": 46.1, "HSE06": 51.8}, {"member": "In", "r²SCAN+rVV10": 76.3, "r²SCAN": 74.9, "PBEsol": 72.1, "LDA": 72.2, "HSE06": 74.3}], "agreement": {"margin": 2.0, "all methods": {"on_each_member's_sign": {"agree": 6, "disagree": 0}, "on_each_pair's_order": {"agree": 12, "disagree": 0, "too_close_to_tell": 3}}, "r²SCAN against r²SCAN+rVV10": {"on_each_member's_sign": {"agree": 6, "disagree": 0}, "on_each_pair's_order": {"agree": 12, "disagree": 0, "too_close_to_tell": 3}, "mean_difference": -0.75, "mean_absolute_difference_as_percent_of_the_mean_size": 2.8, "mean_absolute_difference_in_changes_between_members_as_percent_of_their_mean_size": 16.1}, "HSE06 against r²SCAN+rVV10": {"on_each_member's_sign": {"agree": 6, "disagree": 0}, "on_each_pair's_order": {"agree": 12, "disagree": 0, "too_close_to_tell": 3}, "mean_difference": -2.28, "mean_absolute_difference_as_percent_of_the_mean_size": 4.1, "mean_absolute_difference_in_changes_between_members_as_percent_of_their_mean_size": 11.2}, "PBEsol against r²SCAN+rVV10": {"on_each_member's_sign": {"agree": 5, "disagree": 0}, "on_each_pair's_order": {"agree": 9, "disagree": 0, "too_close_to_tell": 1}, "mean_difference": -5.16, "mean_absolute_difference_as_percent_of_the_mean_size": 9.1, "mean_absolute_difference_in_changes_between_members_as_percent_of_their_mean_size": 18.2}, "LDA against r²SCAN+rVV10": {"on_each_member's_sign": {"agree": 4, "disagree": 0}, "on_each_pair's_order": {"agree": 5, "disagree": 0, "too_close_to_tell": 1}, "mean_difference": -4.32, "mean_absolute_difference_as_percent_of_the_mean_size": 9.5, "mean_absolute_difference_in_changes_between_members_as_percent_of_their_mean_size": 27.1}}}, {"quantity": "the polarisation that reverses by the layered hexagonal structure, in μC/cm²", "methods_and_checks": ["DFT, from structures that the learned potential PET-MAD proposed. Each semilocal functional has its own relaxations, and any other method is a single point on those of r²SCAN+rVV10. The nearest checks against measurements follow, for r²SCAN+rVV10. The polarisation, against the remanent one of AlScN, AlBN, AlYN, AlGdN, GaScN and ZnMgO films: 7% off on 15 values (mark 10%); the changes are 37% off; 6 of 6 go the right way. This met our marks."], "members": [{"member": "B", "r²SCAN+rVV10": 100.0, "r²SCAN": 101.0, "PBEsol": 99.7, "LDA": 98.8}, {"member": "Y", "r²SCAN+rVV10": 94.3, "r²SCAN": 95.9, "PBEsol": 91.4, "LDA": 90.5}, {"member": "La", "r²SCAN+rVV10": 100.6, "r²SCAN": 101.1, "PBEsol": 99.0, "LDA": 99.6}, {"member": "Lu", "r²SCAN+rVV10": 94.4, "r²SCAN": 96.3, "PBEsol": 90.8, "LDA": 88.6}, {"member": "Gd", "r²SCAN+rVV10": 96.8, "r²SCAN": 98.0, "PBEsol": 94.5, "LDA": 94.1}, {"member": "In", "r²SCAN+rVV10": 108.9, "r²SCAN": 109.6, "PBEsol": 108.6, "LDA": 109.2}], "agreement": {"margin": 0.3, "all methods": {"on_each_member's_sign": {"agree": 6, "disagree": 0}, "on_each_pair's_order": {"agree": 13, "disagree": 2}}, "r²SCAN against r²SCAN+rVV10": {"on_each_member's_sign": {"agree": 6, "disagree": 0}, "on_each_pair's_order": {"agree": 13, "disagree": 0, "too_close_to_tell": 2}, "mean_difference": 1.15, "mean_absolute_difference_as_percent_of_the_mean_size": 1.2, "mean_absolute_difference_in_changes_between_members_as_percent_of_their_mean_size": 10.4}, "PBEsol against r²SCAN+rVV10": {"on_each_member's_sign": {"agree": 6, "disagree": 0}, "on_each_pair's_order": {"agree": 13, "disagree": 1, "too_close_to_tell": 1}, "mean_difference": -1.83, "mean_absolute_difference_as_percent_of_the_mean_size": 1.8, "mean_absolute_difference_in_changes_between_members_as_percent_of_their_mean_size": 26.4}, "LDA against r²SCAN+rVV10": {"on_each_member's_sign": {"agree": 6, "disagree": 0}, "on_each_pair's_order": {"agree": 14, "disagree": 0, "too_close_to_tell": 1}, "mean_difference": -2.37, "mean_absolute_difference_as_percent_of_the_mean_size": 2.5, "mean_absolute_difference_in_changes_between_members_as_percent_of_their_mean_size": 42.6}}}]}